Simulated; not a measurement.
{"formula": "La2Pt4In3Ge", "space_group": "P-4m2", "property": "electric field gradients and quadrupole couplings", "method": {"name": "r²SCAN", "program": "dft", "known_error": "These runs use's own PAW data, which differ from the ground state's."}, "notes": ["The gradients are for atoms at rest. Vzz is the tensor's principal value of largest size. A coupling is the size of eQVzz/h, for the isotope's tabulated quadrupole moment Q (Stone, IAEA, INDC(NDS)-0833, 2021). A site's number counts its element's sites in the structure's order.", "Spin–orbit coupling is left out, which can move the gradients at and beside Pt and In. In our tests it moved some heavy elements' by next to nothing, and Bi's in Bi₂Se₃ by over half."], "caution": "Some of these results are doubtful; see the notes after them.", "values": {"sites": {"La": {"Vzz_1e21_V_per_m2": -1.0, "asymmetry": 0.86, "isotope": "139La", "quadrupole_coupling_size_MHz": 4.97, "highest_NQR_line_MHz": 0.981}, "Pt1": {"Vzz_1e21_V_per_m2": 9.3, "asymmetry": 0.0, "Vzz_axis": "along c"}, "Pt2": {"Vzz_1e21_V_per_m2": 8.83, "asymmetry": 0.0, "Vzz_axis": "along c"}, "Pt3": {"Vzz_1e21_V_per_m2": 7.07, "asymmetry": 0.2, "Vzz_axis": "at right angles to c"}, "In1": {"Vzz_1e21_V_per_m2": -2.83, "asymmetry": 0.0, "isotope": "115In", "quadrupole_coupling_size_MHz": 52.8, "highest_NQR_line_MHz": 8.8}, "In2": {"Vzz_1e21_V_per_m2": -4.15, "asymmetry": 0.1, "isotope": "115In", "quadrupole_coupling_size_MHz": 77.5, "highest_NQR_line_MHz": 12.9}, "Ge": {"Vzz_1e21_V_per_m2": -3.15, "asymmetry": 0.0, "isotope": "73Ge", "quadrupole_coupling_size_MHz": 15.0, "highest_NQR_line_MHz": 2.49}}}, "structure": {"cell": {"a": 4.658, "c": 10.214}, "sites": [["La", "2g", 0, 0.5, 0.2469], ["Pt", "1a", 0, 0, 0], ["Pt", "1b", 0.5, 0.5, 0], ["Pt", "2g", 0, 0.5, 0.6167], ["In", "1c", 0.5, 0.5, 0.5], ["In", "2g", 0, 0.5, 0.8728], ["Ge", "1d", 0, 0, 0.5]], "relaxed_in": "r²SCAN", "starting_structure": "a guess, made by putting other elements into a known structure and scaling its cell"}, "ground_state": {"method": "r²SCAN", "program": "dft", "energy_above_hull_meV_per_atom": 90, "magnetic_order": "none"}, "notes_on_the_results": {"notes": ["At Pt1, a coarser mesh of k-points changes the gradient by 6%.", "By Löwdin's projections in the DFT code, Pt1's d orbitals hold 9.12 electrons, and dxy + dx²−y² − (dxz + dyz)/2 − dz² is −0.01, with z along the axis of Vzz; Pt2's d orbitals hold 9.12 electrons, and dxy + dx²−y² − (dxz + dyz)/2 − dz² is 0.00, with z along the axis of Vzz; Pt3's d orbitals hold 9.04 electrons, and dxy + dx²−y² − (dxz + dyz)/2 − dz² is +0.01, with z along the axis of Vzz. These counts move charge from anions to cations, so they compare only between sites with like neighbours, and to about 0.03 electron. A positive imbalance makes Vzz more positive, but uneven p orbitals, which aren't counted, often outweigh it.", "The gradient at Pt1, Pt2 and Pt3 is what is left of large parts that cancel.", "At La, In1, In2 and Ge, a coarser mesh of k-points may change the gradient by up to a quarter, or by 0.04 × 10²¹ V/m² where it is small.", "We haven't compared a gradient at Pt1, Pt2 and Pt3 with measurement, so the known error doesn't cover it.", "Where the asymmetry is near 1, Vzz's sign and axis say little."]}, "run_times": {"this_property": ["r²SCAN single point with electric field gradients (10 atoms, 1,800 k-points): 2.2 min on 4 vCPUs (Intel Xeon).", "r²SCAN single point with electric field gradients on a coarser k-mesh as a check (10 atoms, 968 k-points): 53 s on 4 vCPUs (Intel Xeon).", "r²SCAN single point (10 atoms, 384 k-points): 36 s on 4 vCPUs (AMD EPYC).", "Together these used 15 vCPU-minutes."]}}